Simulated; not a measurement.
{"formula": "Eu2PI", "space_group": "R-3m", "property": "magnetic ordering temperature, exchange couplings and magnons", "method": {"name": "r²SCAN+U (U = 5.4 eV on Eu) linear response, with a classical Monte Carlo", "program": "The DFT code and UppASD 6.0.2"}, "notes": ["These values belong to the calculated collinear order, which may well not be the real one, and another order would have others.", "The spins are turned slightly, with all the electrons free to relax, and the energy is mapped on E = −Σ J e·e over pairs of unit vectors, so a positive J favours parallel spins.", "The model leaves out anisotropy, which can hold a collinear order against a small gain.", "The Curie–Weiss temperature is much rougher than an ordering temperature, and can have the wrong sign where couplings compete.", "A coupling's neighbours are the number of such pairs that an atom of its first site has, on average.", "The values leave out spin–orbit coupling.", "The remaining notes are on the crystal's structure and ground state.", "r²SCAN can make the volume of a compound of divalent Eu 5% too small."], "caution": "Some of these results are doubtful; see the notes after them.", "structure": {"cell": {"a": 4.354, "c": 22.654}, "sites": [["Eu", "6c", 0, 0, 0.2666], ["P", "3a", 0, 0, 0], ["I", "3b", 0, 0, 0.5]], "relaxed_in": "r²SCAN+rVV10", "starting_structure": "a measured one from the Crystallography Open Database"}, "values": {"curie_temperature_K": null, "mean_field_temperature_K": null, "curie_weiss_temperature_K": -15, "model_keeps_the_order": false, "magnon_bandwidth_meV": null, "mean_spins_with_what_they_induce_μB": {"Eu": 7.0}, "chief_couplings": [{"pair": "Eu–Eu", "distance_Å": 3.93, "neighbours": 3, "J_meV": 0.97}, {"pair": "Eu–Eu", "distance_Å": 4.35, "neighbours": 6, "J_meV": 0.27}, {"pair": "Eu–Eu", "distance_Å": 5.18, "neighbours": 3, "J_meV": 0.03}, {"pair": "Eu–Eu", "distance_Å": 5.87, "neighbours": 3, "J_meV": -2.8}, {"pair": "Eu–Eu", "distance_Å": 6.77, "neighbours": 3, "J_meV": -0.09}, {"pair": "Eu–Eu", "distance_Å": 7.31, "neighbours": 6, "J_meV": 0.04}]}, "ground_state": {"method": "r²SCAN+rVV10", "program": "dft", "energy_above_hull_meV_per_atom": 0, "magnetic_order": "ferromagnetic", "kind_of_order_is_decided_in_this_method": false}, "notes_on_the_results": {"notes": ["Europium's couplings are weak, so they can be sensitive to the PAW data, to the U, and to the orbitals on which that acts, which here are orthogonalised pseudo-atomic ones.", "In this calculation it is an insulator, with a gap of 0.74 eV. That is judged on a k-mesh, between whose points so narrow a gap may close.", "All of one atom's couplings add up to: Eu −3.99 meV. The model fades them out between 7 and 14 Å, and each sum is of the faded ones, though the chief couplings are given whole.", "Cooled in UppASD, the model ends in a spiral or canted state, 6.6 meV per spin below this order. In that state the Eu–Eu pairs at 4.35 Å that are parallel in this order have a mean cosine of −0.33, and the Eu–Eu pairs at 5.87 Å that are parallel in this order have a mean cosine of −1.00.", "In a classical Monte Carlo (UppASD) the cooled state orders at 20 K, against 35 K in mean field. Since that state isn't the collinear order that was calculated, neither of its temperatures is given as a value. Couplings from small turns may not hold so far from the calculated order, so they suggest only that turning some spins would lower it.", "The response is on a k-mesh of 256 points, with a smearing of 0.05 eV.", "The remaining notes are on the crystal's structure and ground state.", "Its volume ends 6% smaller than in the measured structure from which it began, which is beyond the usual error.", "The magnetic order is undecided, since the lowest states are too close to rank with confidence.", "r²SCAN puts europium's filled 4f states too high, which often closes a gap, and then makes its magnetic order unreliable. In that functional the crystal's electrons nearly fill whole bands, so the real one may well be a semiconductor.", "r²SCAN+rVV10 can choose the wrong magnetic order in a metal."]}, "run_times": {"this_property": ["r²SCAN+U single point (4 atoms, 108 k-points, spin-polarised, light settings): 8 s on 4 vCPUs (AMD EPYC).", "r²SCAN+U single point with exchange couplings (4 atoms, 256 k-points, spin-polarised): 8.7 min on 4 vCPUs (Intel Xeon).", "UppASD, classical Heisenberg Monte Carlo temperature scan with the model's ground state (2 spins and 182 couplings per cell, supercells of some thousands of spins): 2.6 min on 2 vCPUs (AMD EPYC).", "Together these used 41 vCPU-minutes."]}}